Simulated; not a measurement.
{"formula": "GeWO4", "space_group": "C2/c", "property": "band gap under pressure", "method": {"name": "r²SCAN+U (U = 3 eV on W), from cells of slightly less and more volume with the shape and atoms relaxed, at 0 K", "program": "dft", "known_error": "In our tests of r²SCAN on nine mostly stiff crystals without moments, the gap's dE/d ln V was on average 1.0 eV from the measured one and its dE/dP 7 meV per GPa, though a soft crystal's error per GPa can be many times that."}, "notes": ["The slopes leave out spin–orbit coupling, which can change them.", "The remaining notes are on the crystal's structure and ground state.", "In our tests on oxides, the gap in r²SCAN with a U missed measured ones by 0.5 eV on average, and was about as often too wide as too narrow."], "caution": "Some of these results are doubtful; see the notes after them.", "values": {"gap_slope_with_pressure_meV_per_GPa": null, "gap_slope_with_log_volume_eV": null, "least_direct_gap_slope_with_log_volume_eV": null, "hydrostatic_bulk_modulus_GPa": 65.7}, "structure": {"cell": {"a": 11.305, "b": 5.8, "c": 5.032, "beta": 112.15}, "sites": [["Ge", "4c", 0.25, 0.25, 0], ["W", "4e", 0, 0.1855, 0.25], ["O", "8f", 0.0994, 0.0929, 0.6368], ["O", "8f", 0.1183, 0.3739, 0.2176]], "relaxed_in": "r²SCAN+U (U = 3 eV on W)", "starting_structure": "a calculated one from the Open Quantum Materials Database"}, "ground_state": {"method": "r²SCAN+U", "program": "dft", "energy_above_hull_meV_per_atom": 239, "band_gap_eV": 1.96, "band_gap_with_spin_orbit_eV": 1.9, "magnetic_order": "none"}, "notes_on_the_results": {"notes": ["With 2% less and more volume (steps of 0.02 in ln V), and the shape and atoms relaxed, the pressure changes by +1.45 and −1.18 GPa, which is a bulk modulus of 65.7 GPa. Each 1% of volume changes a by 0.17%, b by 0.82% and c by 0.04%, and the angles too.", "The r²SCAN+U gap changes by −70 meV when squeezed and by +36 meV when stretched. Those make no single slope. The squeezed side alone gives a dE/d ln V of 3.52 eV and the stretched side 1.78, and neither counts as a result.", "The least direct gap changes by −53 meV when squeezed and by +27 meV when stretched. Those make no single slope. The squeezed side alone gives a dE/d ln V of 2.66 eV and the stretched side 1.37, and neither counts as a result.", "Its elastic constants didn't settle whether the structure is mechanically stable, and these results are for it with its symmetry kept.", "The remaining notes are on the crystal's structure and ground state.", "Another structure of this formula, one from the Materials Project in space group Pnna, lies 159 meV per atom below the crystal."]}, "run_times": {"this_property": ["r²SCAN+U relaxation in a fixed cell, 9 runs (12 atoms, 256 k-points): from 10 s (2 steps) to 21 s (6 steps) on 16 vCPUs (AMD EPYC), summing to 2.5 min.", "r²SCAN+U single point with band energies, 3 runs (12 atoms, 256 k-points): from 7 s (bands at 43 k-points) to 11 s (bands at 77 k-points) on 16 vCPUs (AMD EPYC), summing to 27 s.", "Together these used 46 vCPU-minutes."]}}